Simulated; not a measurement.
{"series": "As on W's site in different crystals", "what_changes": "the host, in order of its band gap", "about": "These values are gathered from the members' own records, and the series may have further members that aren't given here. A pair of members is compared in the methods that have both. The methods disagree on it if two put it in opposite orders, each by more than any stated margin, and it's otherwise too close to tell if one is within that margin. Signs are counted likewise. A percentage is null where the mean size is within the margin. Agreement between methods doesn't show that they're right.", "quantities": [{"quantity": "the acceptor level, at which it turns negative, in eV above the valence-band top", "methods_and_checks": ["Each member is one guest atom in a supercell at one k-point, corrected for the cell's size, and usually by a larger cell in r²SCAN, which in narrow gaps has four. With VASP its structures were searched for in PBEsol and relaxed in r²SCAN, with rVV10 where that is named. The hybrids HSE06 and DD-RSH-CAM, in our DFT code, start mainly from those and from each other's, and r²SCAN's levels are set against HSE06's band edges, so the three aren't independent. Spin–orbit coupling is left out. Where an element has several sites, members may be on different ones. A value that isn't settled is left out, and the members' own records have further doubts. On 104 measured levels r²SCAN was 14% of the gap off on average, which passed our mark. It missed on 3d metals on a site and in Ge. On 105 measured levels HSE06 was 13% of the gap off on average, which passed our mark. It missed on 3d metals on a site, on interstitials and in Ge. On 98 measured levels DD-RSH-CAM was 16% of the gap off on average, which passed our mark. It missed on 3d metals on a site, on interstitials, in Ge, on single acceptors, on interstitial hydrogen and on 3d metals. The tests of the method as it's run here weren't blind: the calculation, and our rules for which values count, were refined after results on those cases had been seen, though nothing was fitted to them. In earlier blind tests against measurement, all three passed our mark on hydrogen and missed it on single donors, and r²SCAN passed it on 3d metals and missed it on single acceptors. A level in the gap is never negative, so the tally of signs says nothing here."], "members": [{"member": "WSe2 (P6_3/mmc)", "r²SCAN+rVV10": 0.54, "HSE06": 0.49, "DD-RSH-CAM": 0.52}, {"member": "WS2 (P6_3/mmc)", "r²SCAN+rVV10": 0.37, "HSE06": 0.25, "DD-RSH-CAM": 0.3}, {"member": "WO3 (P2_1/c)", "note": "It isn't settled in r²SCAN and HSE06. It has no larger supercell. It was also given starting structures that our other runs suggested, which other members may have lacked.", "DD-RSH-CAM": 1.92}], "agreement": {"margin": 0.05, "all methods": {"on_each_member's_sign": {"agree": 2, "disagree": 0}, "on_each_pair's_order": {"agree": 1, "disagree": 0}}, "r²SCAN+rVV10 against DD-RSH-CAM": {"on_each_member's_sign": {"agree": 2, "disagree": 0}, "on_each_pair's_order": {"agree": 1, "disagree": 0}, "mean_difference": 0.045, "mean_absolute_difference_as_percent_of_the_mean_size": 11.0, "mean_absolute_difference_in_changes_between_members_as_percent_of_their_mean_size": 22.7}, "HSE06 against DD-RSH-CAM": {"on_each_member's_sign": {"agree": 2, "disagree": 0}, "on_each_pair's_order": {"agree": 1, "disagree": 0}, "mean_difference": -0.04, "mean_absolute_difference_as_percent_of_the_mean_size": 9.8, "mean_absolute_difference_in_changes_between_members_as_percent_of_their_mean_size": 9.1}}}, {"quantity": "formation energy from the elements at 0 K, with the Fermi level in mid-gap, in eV", "methods_and_checks": ["The guest comes from its element at 0 K, and any atom that it replaces returns to its own, so no compound limits their chemical potentials. The Fermi level is in the middle of HSE06's gap, and each method has its own lowest charge there. The elements have r²SCAN's structures and magnetic orders in each method, but for weak moments and moves worth under 0.05 eV, and any change that r²SCAN found in a larger supercell is added in each. Unless it's noted otherwise, the r²SCAN and rev-vdW-DF2 values are VASP's, shifted by our DFT code's difference from it on single points in r²SCAN. The HSE06 value comes from the same code and supercells as its levels, with no dispersion forces. The rev-vdW-DF2 value comes from single points in VASP on r²SCAN's structures and spins, at each charge within 0.5 eV of the lowest in r²SCAN. HSE06's and rev-vdW-DF2's formation energies haven't been checked against measurements."], "members": [{"member": "WSe2 (P6_3/mmc)", "note": "HSE06's value rests on elemental W, and a hybrid is poorly suited to a metal with partly filled d bands.", "r²SCAN+rVV10": 4.18, "HSE06": 4.38, "rev-vdW-DF2": 3.86}, {"member": "WS2 (P6_3/mmc)", "note": "HSE06's value rests on elemental W, and a hybrid is poorly suited to a metal with partly filled d bands.", "r²SCAN+rVV10": 5.17, "HSE06": 5.28, "rev-vdW-DF2": 4.8}, {"member": "WO3 (P2_1/c)", "note": "The shift of VASP's values is 0.36 eV upwards. It has no larger supercell. It was also given starting structures that our other runs suggested, which other members may have lacked.", "r²SCAN": 6.69, "rev-vdW-DF2": 6.43}], "agreement": {"margin": 0.1, "all methods": {"on_each_member's_sign": {"agree": 3, "disagree": 0}, "on_each_pair's_order": {"agree": 1, "disagree": 0}}, "r²SCAN+rVV10 against rev-vdW-DF2": {"on_each_member's_sign": {"agree": 2, "disagree": 0}, "on_each_pair's_order": {"agree": 1, "disagree": 0}, "mean_difference": 0.345, "mean_absolute_difference_as_percent_of_the_mean_size": 8.0, "mean_absolute_difference_in_changes_between_members_as_percent_of_their_mean_size": 5.3}, "HSE06 against rev-vdW-DF2": {"on_each_member's_sign": {"agree": 2, "disagree": 0}, "on_each_pair's_order": {"agree": 1, "disagree": 0}, "mean_difference": 0.5, "mean_absolute_difference_as_percent_of_the_mean_size": 11.5, "mean_absolute_difference_in_changes_between_members_as_percent_of_their_mean_size": 4.3}}}]}